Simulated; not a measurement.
{"formula": "Y6Sc2Zn", "space_group": "P4_2/mnm", "property": "altermagnetism and spin splitting", "method": {"name": "r²SCAN", "program": "The DFT code and BoltzTraP2 26.3.1", "known_error": "Its classing of a given order agreed with a second analysis for all 137 antiferromagnets in our tests, and r²SCAN overstated the largest splitting by 40% in the one metal that we set against photoemission (Yang et al., arXiv:2405.12575)."}, "notes": ["The remaining notes are on the crystal's structure and ground state.", "r²SCAN can give a metal moments that are too large, or that the real one lacks, and can choose the wrong order."], "structure": {"cell": {"a": 9.98, "c": 5.291}, "sites": [["Y", "4f", 0.3799, 0.3799, 0], ["Y", "8i", 0.0396, 0.3097, 0], ["Sc", "4g", 0.2852, 0.7148, 0], ["Zn", "2a", 0, 0, 0]], "relaxed_in": "r²SCAN", "starting_structure": "a calculated one from the Alexandria database"}, "values": {"is_altermagnet": true, "largest_spin_moment_within_a_sphere_μB": 0.52, "wave_type": "d", "mean_splitting_in_the_top_1_eV_of_filled_states_eV": 0.022, "mean_splitting_in_the_bottom_1_eV_of_empty_states_eV": 0.026, "largest_splitting_in_those_filled_states_eV": 0.191, "largest_spin_polarisation_of_a_current_percent": null, "is_clearly_below_other_sorts_of_order": null, "best_other_order_less_best_altermagnet_meV_per_magnetic_atom": 15}, "ground_state": {"method": "r²SCAN", "program": "dft", "energy_above_hull_meV_per_atom": 100, "magnetic_order": "antiferromagnetic"}, "notes_on_the_results": {"notes": ["In the calculated order, spins are parallel out to 5.29 Å, and opposed in all of the Sc–Sc pairs at 5.69 Å and in none at 6.06 Å. The real crystal's pattern can be another.", "It is an altermagnet, of d-wave type. No translation or inversion takes one spin's atoms to the other's, but a fourfold screw rotation does. So the two spins' bands are split, with a sign that changes across two surfaces through Γ. Of the orders that were searched, the best that isn't an altermagnet lies 16 meV per Sc higher. That compares the best order of each sort on the structure and k-points of the search's rougher runs, and so leaves out what each gains by relaxing. An order that alternates from cell to cell is no altermagnet. For each of the 5 distinct ways to double the cell, the one that is most like this order was also run, with no atom moved from this order's own relaxed structure. The lowest of those, which alternates across the (100) planes, lies 15 meV per Sc higher. The energy that is given for the best other order counts the lowest of the doubled cells too.", "The splittings leave out spin–orbit coupling, and are between each band and the same band of the other spin at its k-point. A mean splitting is over a mesh of 251 k-points that is skewed to keep off the planes where symmetry allows no splitting. The largest splitting found in the top 1 eV of the filled states is 0.19 eV, between −0.64 and −0.44 eV from the Fermi level, at a point near k = (0.26, 0.17, 0.31). Bands are paired in order of energy, which understates a splitting where they cross. By BoltzTraP2, at 300 K and with one relaxation time for both spins, a current is polarised by 2% at most, which is less than the k-mesh resolves. Here k is in the reciprocal axes of the conventional cell."]}, "run_times": {"this_property": ["r²SCAN single point with band energies (18 atoms, 180 k-points, bands at 125 k-points, spin-polarised): 83 s on 16 vCPUs (Intel Xeon).", "BoltzTraP2, band interpolation and Boltzmann transport for one spin (18 atoms, 15 bands, 81 irreducible k-points): 2 s on 16 vCPUs (AMD EPYC).", "r²SCAN single point, 9 runs (spin-polarised): from 39 s (18 atoms, 96 k-points) to 6.5 min (36 atoms, 48 k-points) on 16 vCPUs, summing to 18 min.", "Together these used 5.3 vCPU-hours."]}}